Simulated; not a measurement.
{"kind": "a ferroelectric domain wall in a random alloy", "material": "Al₀.₅₈₃Mg₀.₂₇₈Ta₀.₁₃₉N", "phase": "wurtzite (P6₃mc), whose non-polar parent has flat hexagonal layers. That phase is assumed, and needn't be the stable one, nor switch in practice", "condition": "on its own relaxed lattice", "wall": "180° wall on (10-10), the zigzag inversion boundary IDB*", "method": "Plane-wave PAW DFT at 0 K, with no applied field and no zero-point energy, in the DFT code, whose builds are named with the runs below. The main method is r²SCAN+rVV10, on whose forces the structures were relaxed. The periodic cell has 216 sites and two walls, and is 25 Å long. It holds one random arrangement (number 1), with the guests spread evenly over the planes, and its lattice is the single domain's, relaxed in the host's shape. The wall's energy is the mean of four walls, from two cells in which the domains have changed places, so that the alloy's local preference for either domain cancels. One wall was then put at four places, 2.8 Å apart, which climbing elastic bands join, with the wall held flat, so that all the rows of atoms in one plane reverse together. A wall that moves row by row meets lower barriers. The learned potential PET-MAD proposed starts and steps. It relaxed 6 shaken copies of each single domain, 11 of each place of the wall and several starting paths for each band, and DFT tried the lowest. A copy of a single domain in which a row had reversed wasn't counted, though in a rich alloy one can be lower. The values in r²SCAN, PBEsol, LDA and HSE06 are single points on the main method's structures, stretched as each one's lattice of the pure host is, which tend to agree better than separate relaxations would. In a rich alloy the pure host's stretch leaves the other methods under stress. The DFT code's energies are on a shifted 2×2×1 k-mesh, at a cutoff of 540 eV (510 in HSE06). Its search for lower electronic states was on for each of those points, which were closed shells, without spin.", "numerical_checks": "One arrangement in a small cell is only a sample. Along one series of AlScN the wall's energy strayed from a smooth trend by up to about 20%. Barriers hold only for the cell that is named, since in AlN eight lone defects' effects on one changed by 100% of their mean size, on average, in a cell of twice the area.", "series": ["The 180° wall on (10-10), the zigzag inversion boundary IDB*, in AlN alloyed with Mg and Ta in the ratio 2:1, in arrangement 1, changing the share of its Al that is replaced", "The 180° wall on (10-10), the zigzag inversion boundary IDB*, in AlN with about 42% of its Al replaced, in arrangement 1, changing the guests"], "lab_check": "No measured barrier or binding energy was found, nor any directly measured wall energy, so those are unchecked. The main method met five of six marks on walls' structure and gap, which were set beforehand. At GaN's (10-10) wall one domain's Ga layers lie 7.5 pm along c from the other's N layers, against a measured 8 ± 1 (7% less), and the wall expands by 4.7 pm, against 0 ± 4, which is the miss (1.7% of the planes' spacing; Labat et al., doi:10.1021/acsnano.5b03857). That plane is lower than (11-20), as is seen. The gap there is unchanged within 0.4%, where luminescence suggests a fall of 0.55% (arXiv:1607.04036). That met its mark only barely, so small changes of a gap shouldn't be trusted. In GaN with 31% Sc, the steps between facing columns are 2% larger for the metals, and 15% smaller for N, than those imaged in a film that its authors modelled at that share (arXiv:2312.08645).", "doubts": ["Some of these results are doubtful; see the notes after them."], "wall_energy_mJ_per_m2": {"r²SCAN+rVV10": 183, "r²SCAN": 175, "PBEsol": 173, "LDA": 182, "HSE06": 172}, "mean_barrier_of_the_three_steps_in_both_directions_mJ_per_m2": {"r²SCAN+rVV10": 270, "r²SCAN": 272, "PBEsol": 248, "LDA": 258, "HSE06": 267}, "agreement": "The methods agree on the sign of the wall's energy, and span 6% of the largest value. The methods agree on the sign of the mean barrier to one step of the wall, and span 9% of the largest value.", "frame": "The wall lies in the xy plane, with the domain A above it and B below, and a step moves it upwards, so that B grows. From the non-polar parent, A's cations are shifted against its anions towards +x, and B's towards −x, and at a 90° wall both towards +z as well. A row is a line of atoms along x.", "steps": [{"band": 1, "cations_in_the_rows_that_reverse": {"Mg": 5, "Al": 8, "Ta": 1}, "barrier_upwards_and_downwards_eV": {"r²SCAN+rVV10": [1.714, 1.197], "r²SCAN": [1.752, 1.223], "PBEsol": [1.584, 1.134], "LDA": [1.599, 1.141], "HSE06": [1.757, 1.212]}}, {"band": 2, "cations_in_the_rows_that_reverse": {"Al": 7, "Ta": 2, "Mg": 3}, "barrier_upwards_and_downwards_eV": {"r²SCAN+rVV10": [1.424, 2.153], "r²SCAN": [1.435, 2.176], "PBEsol": [1.332, 1.97], "LDA": [1.385, 2.019], "HSE06": [1.366, 2.123]}}, {"band": 3, "cations_in_the_rows_that_reverse": {"Al": 7, "Mg": 3, "Ta": 2}, "barrier_upwards_and_downwards_eV": {"r²SCAN+rVV10": [2.136, 1.26], "r²SCAN": [2.15, 1.251], "PBEsol": [1.928, 1.157], "LDA": [1.982, 1.218], "HSE06": [2.09, 1.197]}}], "in_r²SCAN+rVV10": {"lattice_Å": {"a": 3.237, "c": 5.029}, "shift_between_the_domains_as_a_share_of_the_pure_host's": 0.933, "wall's_area_in_the_cell_Å2": 97.7, "pure_host's_wall_energy_mJ_per_m2": 257, "bonds_and_charges": {"about": "An ion's neighbours are the counter-ions within 1.27 times the mean of its three shortest bonds.", "in_a_single_domain": {"Al": {"ions_by_number_of_neighbours": {"4": 63}, "shortest_mean_longest_bond_Å": [1.751, 1.907, 2.171], "least_and_most_Bader_charge": [2.48, 2.5]}, "N": {"least_and_most_Bader_charge": [-2.5, -1.76]}, "Mg": {"ions_by_number_of_neighbours": {"4": 30}, "shortest_mean_longest_bond_Å": [1.93, 2.066, 2.227], "least_and_most_Bader_charge": [1.69, 1.7]}, "Ta": {"ions_by_number_of_neighbours": {"4": 14, "5": 1}, "shortest_mean_longest_bond_Å": [1.859, 1.961, 2.379], "least_and_most_Bader_charge": [2.47, 2.55]}}, "within_2.9_Å_of_the_walls": {"Al": {"ions_by_number_of_neighbours": {"3": 1, "4": 27}, "shortest_mean_longest_bond_Å": [1.742, 1.903, 2.083], "least_and_most_Bader_charge": [2.46, 2.51]}, "N": {"least_and_most_Bader_charge": [-2.51, -1.76]}, "Mg": {"ions_by_number_of_neighbours": {"4": 14}, "shortest_mean_longest_bond_Å": [1.915, 2.07, 2.407], "least_and_most_Bader_charge": [1.69, 1.7]}, "Ta": {"ions_by_number_of_neighbours": {"4": 4, "5": 2}, "shortest_mean_longest_bond_Å": [1.864, 1.992, 2.283], "least_and_most_Bader_charge": [2.49, 2.57]}}}}, "gap_on_the_k-mesh,_which_misses_Γ,_in_a_single_domain_and_with_the_walls_eV": {"r²SCAN+rVV10": [1.41, 0.85], "HSE06": [2.19, 1.61]}, "structure_in_r²SCAN+rVV10": {"about": "The atoms within 2.9 Å of the plane where the domains were joined, in Å.", "cell": [[10.059, 0.0, 0.0], [0.0, 9.712, 0.0], [0.067, 1.73, 25.313]], "atoms": ["Mg -0.299 6.404 -1.877", "N 2.769 6.561 -1.869", "Al -0.339 -0.149 -1.912", "N 2.624 -0.043 -1.951", "Al -0.408 3.392 -1.931", "N 2.840 3.120 -1.966", "Al 4.626 6.496 -1.811", "N 7.724 6.306 -1.970", "Mg 4.759 -0.035 -1.769", "N 7.836 0.137 -1.895", "Al 4.771 3.306 -1.896", "N 7.781 3.249 -1.905", "Al 2.186 8.004 -0.934", "N 0.237 8.186 -0.883", "Ta 2.150 1.596 -1.082", "N 0.168 1.592 -1.118", "Mg 2.248 4.881 -0.985", "N 0.193 4.669 -0.793", "Mg 7.250 7.987 -0.931", "N 5.223 7.978 -1.018", "Al 7.243 1.709 -1.036", "N 5.351 1.780 -0.926", "Al 7.179 4.850 -1.029", "N 5.182 4.861 -0.971", "Al 0.336 8.021 0.976", "N 2.253 7.995 0.946", "Ta -0.134 1.647 0.927", "N 2.027 1.698 0.886", "Al 0.318 4.946 0.987", "N 2.266 4.847 1.154", "Mg 5.317 8.161 0.960", "N 7.406 8.233 1.062", "Al 5.373 1.646 0.887", "N 7.741 1.696 0.898", "Al 5.368 4.983 0.885", "N 7.236 4.755 0.887", "Mg 2.832 9.657 1.929", "N -0.180 9.738 1.942", "Ta 2.777 3.221 1.909", "N -0.210 3.322 1.982", "Al 2.869 6.543 1.944", "N -0.159 6.465 1.909", "Al 7.818 9.700 1.906", "N 4.828 9.982 1.820", "Al 7.900 3.384 1.850", "N 4.775 3.275 1.788", "Mg 7.871 6.488 1.799", "N 4.759 6.371 1.934"]}, "notes_on_the_results": {"doubts": ["As those two cells relaxed, 1 of their 108 rows moved by over a third of a reversal, so the walls aren't all flat."]}, "run_times": ["r²SCAN+rVV10 relaxation of the unit cell, with starts or steps proposed by the learned potential PET-MAD, and its Berry phases (4 atoms): 26 s on 8 vCPUs (AMD EPYC).", "r²SCAN+rVV10 relaxations and elastic bands of a clean wall in the DFT code, with starts or steps proposed by the learned potential PET-MAD (36 atoms): 259 s on 8 vCPUs (AMD EPYC).", "r²SCAN+rVV10 single points, with a search for lower electronic states (36 atoms): 39 s on 8 vCPUs (AMD EPYC).", "r²SCAN+rVV10 relaxations of the alloy's two single domains, in the DFT code, with starts or steps proposed by the learned potential PET-MAD (216 atoms): 884 s on 16 vCPUs (AMD EPYC 9755).", "r²SCAN+rVV10 relaxations of the alloy with the wall at one place, in the DFT code, with starts or steps proposed by the learned potential PET-MAD, 5 runs (216 atoms): 289 to 1,154 s each on 16 vCPUs (AMD EPYC, Intel Xeon).", "r²SCAN+rVV10 elastic bands of one step of the wall, in the DFT code, with starts or steps proposed by the learned potential PET-MAD, 3 runs (216 atoms): 2,207 to 4,781 s each on 16 vCPUs (AMD EPYC, Intel Xeon).", "r²SCAN+rVV10 single points, with a search for lower electronic states (216 atoms): 1,801 s on 16 vCPUs (AMD EPYC).", "r²SCAN relaxation of the unit cell, with starts or steps proposed by the learned potential PET-MAD, and its Berry phases (4 atoms): 22 s on 8 vCPUs (AMD EPYC).", "r²SCAN single points, with a search for lower electronic states (216 atoms): 2,306 s on 16 vCPUs (Intel Xeon).", "PBEsol relaxation of the unit cell, with starts or steps proposed by the learned potential PET-MAD, and its Berry phases (4 atoms): 20 s on 8 vCPUs (AMD EPYC).", "PBEsol single points, with a search for lower electronic states (216 atoms): 526 s on 16 vCPUs (AMD EPYC).", "LDA relaxation of the unit cell, with starts or steps proposed by the learned potential PET-MAD, and its Berry phases (4 atoms): 17 s on 8 vCPUs (AMD EPYC).", "LDA single points, with a search for lower electronic states (216 atoms): 586 s on 16 vCPUs (Intel Xeon).", "HSE06 relaxation of the unit cell, with starts or steps proposed by the learned potential PET-MAD (4 atoms): 19 s on 8 vCPUs (AMD EPYC).", "HSE06 single points, with a search for lower electronic states (216 atoms): 9,068 s on 16 vCPUs (Intel Xeon)."]}